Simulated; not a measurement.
{"formula": "Ba2Cu2Zn15", "space_group": "R-3m", "property": "electric field gradients and quadrupole couplings", "method": {"name": "r²SCAN", "program": "dft", "known_error": "In our tests on 74 crystals, 83 quadrupole couplings of various elements lay typically 10% from the measured ones, and within 25% four times in five, though small ones can be far off."}, "caution": "Some of these results are doubtful; see the notes after them.", "structure": {"cell": {"a": 9.189, "c": 13.404}, "sites": [["Ba", "6c", 0, 0, 0.3437], ["Cu", "6c", 0, 0, 0.0971], ["Zn", "9d", 0.5, 0, 0.5], ["Zn", "18f", 0.2757, 0, 0], ["Zn", "18h", 0.1607, 0.8393, 0.1747]], "relaxed_in": "r²SCAN", "starting_structure": "a calculated one from the Alexandria database"}, "values": {"sites": null}, "ground_state": {"method": "r²SCAN", "program": "dft", "energy_above_hull_meV_per_atom": 89, "magnetic_order": "none"}, "notes_on_the_results": {"notes": ["The gradients are for atoms at rest. Vzz is the tensor's principal value of largest size, in 10²¹ V/m², and η its asymmetry. C_Q is the size of eQVzz/h, for ⁶³Cu, which has spin 3/2 and Q = −220 mb (Stone, IAEA, INDC(NDS)-0833, 2021). A site's number counts its element's sites in the structure's order. None is given as a value, since a gradient at Cu didn't settle.", "The gradient at Cu didn't settle, since its Vzz of about −0.62 changes by 0.16 on a coarser mesh of k-points.", "Vzz at other sites: Ba +1.93, Zn1 +2.02, Zn2 −2.70, Zn3 −0.66 (with η = 0.83, so of unsure sign).", "At another element's site that isn't called unsure, a coarser mesh of k-points may change the gradient by up to a quarter, or by 0.04 × 10²¹ V/m² where it is small."]}, "run_times": {"this_property": ["r²SCAN single point with electric field gradients, 2 runs (19 atoms): 31 s (7×7×7 k-mesh) and 36 s (9×9×9 k-mesh) on 16 vCPUs (Intel Xeon)."]}}